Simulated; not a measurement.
{"material": "MgCd", "space_group": "Pmma (51)", "method": "Plane-wave PAW DFT in our DFT code, on a perfect, fully ordered crystal, which may really be disordered, or stable only at another pressure or temperature. The main method, r²SCAN, relaxed it at 0 K within its space group, and searched its primitive cell for a lower electronic or magnetic state. Its Fermi surface is in r²SCAN, PBEsol, LAK (the meta-GGA of Lebeda, Aschebrock and Kümmel), HSE06 and r²SCAN with spin–orbit coupling, all from that structure and any moments, with no further search. Spin–orbit coupling is left out unless it's named. The interpolated bands were cut into sheets at a row of energies, for a thermal mean at 295 K, and Chambers's formula was summed over the electrons' semiclassical orbits on them, without magnetic breakdown. Except in any section on phonons, the scattering isn't calculated. Every state is assumed to have either the same mean free path λ or the same relaxation time, whose size then cancels from the weak-field Hall coefficient. In r²SCAN, PBEsol, LAK, HSE06 and r²SCAN with spin–orbit coupling the sheets are the program's coarser ones, since the run with the usual ones failed. The Hall tensors for assumed scattering in r²SCAN, PBEsol, LAK, HSE06 and r²SCAN with spin–orbit coupling, at 295 K, and any bands' parts of them, come instead from further runs, in which our own code summed the weak-field limit of Chambers's formula over the sheets' triangles, with no orbits. Those sheets were cut at the usual accuracy, though in r²SCAN, PBEsol, LAK, HSE06 and r²SCAN with spin–orbit coupling without the program's optional refinement.", "definitions": "The Hall tensor R is that of E = (R B) × J, and is negative for electrons. Its mean is a third of its trace. The Hall density is 1/|eR|, from that mean, and counts the carriers only for a single round pocket. ρλ is the resistivity times an equal path, and its mean is that of the mean conductivity. The Hall mobility is the size of the mean R over the mean resistivity, so in an anisotropic metal it mixes directions. It's left out where the anisotropy is extreme, or puts it above the mobility for every choice of axes. The ballistic conductance is per area of the named plane. x lies along a, y in the plane of a and b, and z at right angles to both.", "tests": "Our tests, as shares of a Hall tensor's largest component (or of 0.5e-10 m³/C, if that is more), for assumed scattering: in the main method, finer meshes and sheets moved about 4,000 metals' tensors at 0 K by a median 0.3%, about one in 100 by over 10%, and the worst by 56%. Our own sum over the triangles stands in for the orbits where the usual sheets failed, where ρλ differs over tenfold between directions, or where the tensors at 0 and 295 K lie very far apart. In PBEsol, VASP with BoltzTraP2 repeated 131 cells of up to 8 atoms within a median 2.5% for equal paths and 5% for equal times, though a tenth were over about 20% off, and the worst 73%. The finer settings moved the mean transverse magnetoresistance at 100 T nm by a median 0.3% of itself and up to 20%, where it's over 0.001%. HSE06's k-mesh is twice as coarse as the others', and neither it nor the phonons' meshes were tested.", "lab_check": "Our Hall coefficients missed their lab check, which was fixed beforehand for equal paths. In 15 nonmagnetic compounds at room temperature, two of them silicides and none an aluminide, the main method's differed from the measured ones by a median 59%, with one sign wrong, and 5 of 14 elements' signs were wrong too. For equal times the compounds' differed by 57%, with no sign wrong. With the phonons' own scattering they differed by 39%, with no sign wrong, in the 14 that gave a value. Most of the measurements are of films or were read off figures, and three doubtful ones were left out. Other studies of three of our worst misses, which we looked for only afterwards, differ from those used by up to tenfold and lie nearer to ours, so these figures may overstate our errors up to twofold.", "series": ["The Cd–Mg system: Hall coefficients"], "doubts": ["Some of these results are doubtful; see the notes after them."], "with_the_phonons'_scattering": {"method": "The linearised Boltzmann equation was solved at 295 K, at each functional's own 0 K lattice and without spin–orbit coupling, with harmonic phonons and their couplings from density-functional perturbation theory. It leaves out thermal expansion, anharmonicity, defects and all other scattering. The mean free path is ρλ over the resistivity, averaged over three axes.", "doubts": ["Some of these results are doubtful; see the notes after them."], "by_method": {"r²SCAN": {"Hall_coefficient_1e-10_m3_C": {"field along a": 0.139, "field along b": 0.64, "field along c": 1.59, "mean": 0.791}, "resistivity_uohm_cm": {"along a": 6.49, "along b": 5.25, "along c": 7.78, "mean": 6.34}, "mean_free_path_nm": 20.2, "Hall_mobility_cm2_V_s": 12.0, "cell_lengths_A": [4.954, 3.213, 5.247]}, "PBEsol": {"Hall_coefficient_1e-10_m3_C": {"field along a": 0.61, "field along b": 0.319, "field along c": 1.33, "mean": 0.753}, "resistivity_uohm_cm": {"along a": 6.13, "along b": 5.12, "along c": 7.56, "mean": 6.11}, "mean_free_path_nm": 19.4, "Hall_mobility_cm2_V_s": 12.0, "cell_lengths_A": [4.941, 3.197, 5.194]}, "RPBE": {"Hall_coefficient_1e-10_m3_C": {"field along a": 0.816, "field along b": 0.011, "field along c": 0.94, "mean": 0.589}, "resistivity_uohm_cm": {"along a": 6.61, "along b": 6.06, "along c": 8.42, "mean": 6.9}, "mean_free_path_nm": 16.3, "Hall_mobility_cm2_V_s": 8.5, "cell_lengths_A": [5.13, 3.299, 5.344]}}, "the_resistivity's_lab_check": "This method missed its lab check. At room temperature the main method differed from the measured phonon-limited resistivities of 10 compounds by a factor of 1.6 on average (7 too low). Studies of one compound can differ by 70%. It differed from 16 less certain values, most of which include defects' resistance, by a factor of 1.9 on average (15 too low).", "notes_on_the_results": {"doubts": ["In RPBE the resistivity hadn't converged with the scattering's mesh."]}}, "Hall_coefficient_at_295_K_for_assumed_scattering_1e-10_m3_C": {"r²SCAN": {"equal_mean_free_paths": {"field along a": 2.15, "field along b": 1.05, "field along c": 2.33, "mean": 1.84}, "equal_relaxation_times": {"field along a": 0.477, "field along b": 0.887, "field along c": 1.95, "mean": 1.1}}, "PBEsol": {"equal_mean_free_paths": {"field along a": 1.81, "field along b": 0.326, "field along c": 1.81, "mean": 1.31}, "equal_relaxation_times": {"field along a": 0.818, "field along b": 0.397, "field along c": 1.54, "mean": 0.918}}, "LAK": {"equal_mean_free_paths": {"field along a": 1.82, "field along b": 1.35, "field along c": 2.47, "mean": 1.88}, "equal_relaxation_times": {"field along a": 0.11, "field along b": 1.26, "field along c": 2.28, "mean": 1.22}}, "HSE06": {"equal_mean_free_paths": {"field along a": 2.33, "field along b": 0.763, "field along c": 2.41, "mean": 1.83}, "equal_relaxation_times": {"field along a": 0.402, "field along b": 0.558, "field along c": 2.08, "mean": 1.01}}, "r²SCAN with spin–orbit coupling": {"equal_mean_free_paths": {"field along a": 2.12, "field along b": 1.11, "field along c": 2.35, "mean": 1.86}, "equal_relaxation_times": {"field along a": 0.335, "field along b": 0.878, "field along c": 1.95, "mean": 1.05}}}, "its_mean_for_equal_paths": {"sign": "All 5 methods with a value have it positive, though they share that assumption.", "range_across_methods_1e-10_m3_C": 0.57, "as_percent_of_their_mean_size": 33.0}, "from_that_mean": {"r²SCAN": {"sign": "as of holes", "Hall_density_1e22_per_cm3": 3.39, "Hall_density_per_atom": 0.707, "Hall_mobility_for_each_nm_of_path_cm2_V_s": 1.43}, "PBEsol": {"sign": "as of holes", "Hall_density_1e22_per_cm3": 4.74, "Hall_density_per_atom": 0.991, "Hall_mobility_for_each_nm_of_path_cm2_V_s": 1.1}, "LAK": {"sign": "as of holes", "Hall_density_1e22_per_cm3": 3.32, "Hall_density_per_atom": 0.693, "Hall_mobility_for_each_nm_of_path_cm2_V_s": 1.41}, "HSE06": {"sign": "as of holes", "Hall_density_1e22_per_cm3": 3.41, "Hall_density_per_atom": 0.711, "Hall_mobility_for_each_nm_of_path_cm2_V_s": 1.41}, "r²SCAN with spin–orbit coupling": {"sign": "as of holes", "Hall_density_1e22_per_cm3": 3.35, "Hall_density_per_atom": 0.7, "Hall_mobility_for_each_nm_of_path_cm2_V_s": 1.42}}, "by_band_in_r²SCAN_for_equal_paths": {"about": "The bands near the Fermi level, upwards in energy, but for those with next to no part. Two that a screw axis sticks together on a face of the zone count as one.", "bands": [{"percent_of_the_conductivity": 58.7, "part_of_the_mean_Hall_coefficient_1e-10_m3_C": 5.28}, {"percent_of_the_conductivity": 41.3, "part_of_the_mean_Hall_coefficient_1e-10_m3_C": -3.44}]}, "magnetoresistance": {"about": "The rise of the resistivity in a field, in % and to no finer than 0.001, for equal paths. It depends only on the field times the path. A mean is over fields and currents along x, y and z. These values have no lab check.", "transverse_mean": {"r²SCAN": {"100 T nm": 3.6, "1000 T nm": 81.0}, "PBEsol": {"100 T nm": 3.6, "1000 T nm": 80.0}, "LAK": {"100 T nm": 3.7, "1000 T nm": 83.0}, "HSE06": {"100 T nm": 3.6, "1000 T nm": 81.0}, "r²SCAN with spin–orbit coupling": {"100 T nm": 3.5, "1000 T nm": 81.0}}, "longitudinal_mean": {"r²SCAN": {"100 T nm": 1.6, "1000 T nm": 33.0}, "PBEsol": {"100 T nm": 1.7, "1000 T nm": 35.0}, "LAK": {"100 T nm": 1.6, "1000 T nm": 31.0}, "HSE06": {"100 T nm": 1.6, "1000 T nm": 33.0}, "r²SCAN with spin–orbit coupling": {"100 T nm": 1.6, "1000 T nm": 32.0}}, "in_r²SCAN_at_100_T_nm": {"field along x": {"current along x": 1.8, "current along y": 4.5, "current along z": 4.9}, "field along y": {"current along x": 2.3, "current along y": 1.2, "current along z": 2.6}, "field along z": {"current along x": 3.4, "current along y": 4.0, "current along z": 1.9}}}, "Fermi_surface": {"r²SCAN": {"rho_lambda_1e-16_ohm_m2": {"along a": 13.0, "along b": 11.1, "along c": 15.2, "mean": 12.9}, "mean_speed_1e5_m_s": 12.2, "ballistic_conductance_1e15_S_m2": {"(001)": 0.524, "(100)": 0.554, "(010)": 0.629, "(110)": 0.626, "(101)": 0.541, "(011)": 0.595, "(111)": 0.605}}, "PBEsol": {"rho_lambda_1e-16_ohm_m2": {"along a": 11.8, "along b": 10.5, "along c": 14.0, "mean": 11.9}, "mean_speed_1e5_m_s": 11.8, "ballistic_conductance_1e15_S_m2": {"(001)": 0.568, "(100)": 0.61, "(010)": 0.678, "(110)": 0.673, "(101)": 0.592, "(011)": 0.639, "(111)": 0.652}}, "LAK": {"rho_lambda_1e-16_ohm_m2": {"along a": 13.5, "along b": 11.7, "along c": 15.3, "mean": 13.4}, "mean_speed_1e5_m_s": 12.3, "ballistic_conductance_1e15_S_m2": {"(001)": 0.512, "(100)": 0.531, "(010)": 0.602, "(110)": 0.6, "(101)": 0.526, "(011)": 0.571, "(111)": 0.581}}, "HSE06": {"rho_lambda_1e-16_ohm_m2": {"along a": 12.9, "along b": 11.4, "along c": 15.5, "mean": 13.0}, "mean_speed_1e5_m_s": 12.9, "ballistic_conductance_1e15_S_m2": {"(001)": 0.516, "(100)": 0.554, "(010)": 0.621, "(110)": 0.618, "(101)": 0.541, "(011)": 0.585, "(111)": 0.597}}, "r²SCAN with spin–orbit coupling": {"rho_lambda_1e-16_ohm_m2": {"along a": 13.2, "along b": 11.3, "along c": 15.4, "mean": 13.1}, "mean_speed_1e5_m_s": 12.1, "ballistic_conductance_1e15_S_m2": {"(001)": 0.516, "(100)": 0.544, "(010)": 0.621, "(110)": 0.618, "(101)": 0.531, "(011)": 0.587, "(111)": 0.597}}}, "at_0_K": {"Hall_coefficient_1e-10_m3_C": {"r²SCAN": {"equal_mean_free_paths": {"field along a": 2.28, "field along b": 0.89, "field along c": 2.37, "mean": 1.84}, "equal_relaxation_times": {"field along a": 0.57, "field along b": 0.843, "field along c": 1.97, "mean": 1.13}}}, "largest_change_of_a_component_with_finer_meshes_and_sheets_in_r²SCAN": {"equal_mean_free_paths": {"1e-10_m3_C": 0.005, "percent_of_the_largest_component": 0.2}, "equal_relaxation_times": {"1e-10_m3_C": 0.005, "percent_of_the_largest_component": 0.2}}}, "copper_calculated_likewise": {"Hall_coefficient_at_295_K_1e-10_m3_C": {"with_the_phonons'_scattering": {"r²SCAN": -0.399, "PBEsol": -0.389, "RPBE": -0.477}, "equal_mean_free_paths": {"r²SCAN": -0.357, "PBEsol": -0.358, "LAK": -0.35, "HSE06": -0.375}, "equal_relaxation_times": {"r²SCAN": -0.452, "PBEsol": -0.453, "LAK": -0.444, "HSE06": -0.472}}, "transverse_magnetoresistance_at_100_T_nm_percent": {"r²SCAN": 0.027, "PBEsol": 0.027, "LAK": 0.027, "HSE06": 0.028}}, "structure_in_r²SCAN": {"conventional_cell": {"lengths_A": [4.954, 3.2132, 5.2474], "angles_deg": [90.0, 90.0, 90.0]}, "primitive_vectors_A": [[4.954, 0.0, 0.0], [0.0, 3.2132, 0.0], [0.0, 0.0, 5.2474]], "fractional_sites": [["Mg", 0.25, 0.0, 0.1829], ["Mg", 0.75, 0.0, 0.8171], ["Cd", 0.25, 0.5, 0.6798], ["Cd", 0.75, 0.5, 0.3202]]}, "notes_on_the_results": {"doubts": ["In r²SCAN its bands' parts of the mean Hall coefficient for equal paths nearly cancel, so unequal scattering could change even its sign."]}, "run_times": ["r²SCAN relaxation of the crystal, with a search for lower electronic states, in our DFT code (4 atoms): 45 s on 32 vCPUs (AMD EPYC).", "r²SCAN Fermi sheets at 295 K, with their orbits in a magnetic field, in our DFT code, in which at least one calculation stopped for want of memory: 36 s on 16 vCPUs (Intel Xeon).", "r²SCAN Fermi sheets at 295 K, with their orbits in a magnetic field, in our DFT code (4 atoms): 45 s on 16 vCPUs (AMD EPYC 9755).", "r²SCAN Fermi sheets at 0 K, with their orbits in a magnetic field, in our DFT code, 2 runs (4 atoms): 25 to 118 s each on 16 vCPUs (Intel Xeon).", "PBEsol Fermi sheets at 295 K, with their orbits in a magnetic field, in our DFT code, in which at least one calculation stopped for want of memory: 24 s on 16 vCPUs (AMD EPYC).", "PBEsol Fermi sheets at 295 K, with their orbits in a magnetic field, in our DFT code (4 atoms): 50 s on 16 vCPUs (Intel Xeon).", "LAK Fermi sheets at 295 K, with their orbits in a magnetic field, in our DFT code, in which at least one calculation stopped for want of memory: 93 s on 16 vCPUs (Intel Xeon).", "LAK Fermi sheets at 295 K, with their orbits in a magnetic field, in our DFT code (4 atoms): 40 s on 16 vCPUs (Intel Xeon).", "HSE06 Fermi sheets at 295 K, with their orbits in a magnetic field, in our DFT code, in which at least one calculation stopped for want of memory: 33 s on 16 vCPUs (AMD EPYC).", "HSE06 Fermi sheets at 295 K, with their orbits in a magnetic field, in our DFT code (4 atoms): 36 s on 16 vCPUs (Intel Xeon).", "r²SCAN with spin–orbit coupling Fermi sheets at 295 K, with their orbits in a magnetic field, in our DFT code, in which at least one calculation stopped for want of memory: 132 s on 16 vCPUs (Intel Xeon).", "r²SCAN with spin–orbit coupling Fermi sheets at 295 K, with their orbits in a magnetic field, in our DFT code (4 atoms): 53 s on 16 vCPUs (AMD EPYC).", "r²SCAN phonons and their Hall coefficient, in our DFT code (4 atoms): 2,296 s on 32 vCPUs (Intel Xeon).", "PBEsol relaxation of the crystal, with a search for lower electronic states, in our DFT code (4 atoms): 32 s on 32 vCPUs (AMD EPYC).", "PBEsol phonons and their Hall coefficient, in our DFT code (4 atoms): 621 s on 32 vCPUs (Intel Xeon).", "RPBE relaxation of the crystal, with a search for lower electronic states, in our DFT code (4 atoms): 36 s on 32 vCPUs (Intel Xeon).", "RPBE phonons and their Hall coefficient, in our DFT code (4 atoms): 482 s on 32 vCPUs (Intel Xeon).", "r²SCAN Fermi sheets at 295 K, for the sum over their triangles, in our DFT code (4 atoms): 14 s on 16 vCPUs (AMD EPYC).", "PBEsol Fermi sheets at 295 K, for the sum over their triangles, in our DFT code (4 atoms): 27 s on 16 vCPUs (Intel Xeon).", "LAK Fermi sheets at 295 K, for the sum over their triangles, in our DFT code (4 atoms): 28 s on 16 vCPUs (AMD EPYC).", "HSE06 Fermi sheets at 295 K, for the sum over their triangles, in our DFT code (4 atoms): 24 s on 16 vCPUs (AMD EPYC).", "r²SCAN with spin–orbit coupling Fermi sheets at 295 K, for the sum over their triangles, in our DFT code (4 atoms): 49 s on 16 vCPUs (AMD EPYC)."]}